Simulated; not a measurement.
{"material": "amorphous La₀.₅Mg₀.₅O₀.₉₁N₀.₂₃ on GaN", "family": "amorphous insulators on GaN and silicon carbide", "design": {"channel": "GaN", "host": "La", "guest": "Mg", "share": 0.5, "nitrogen": 0.2}, "what": "one periodic stack of amorphous La₀.₅Mg₀.₅O₀.₉₁N₀.₂₃ and GaN(0001), with two interfaces", "formula": "Ga120La26Mg26H18N134O53", "method": "Quenched from the melt with the learned potential PET-MAD, and partly relaxed in r²SCAN with the channel's inner planes held. The barriers use this stack's line-up, HSE06 edges for the channel, and dielectric-dependent PBE0 edges for the vibrating glass. The channel is two mirrored halves, whose backs are capped with hydrogen and face each other across a gap.", "check_against_measurements": {"summary": "Barriers for holes were compared with 18 photoemission values from three groups, mostly of simple oxides on GaN. A change of insulator within one group's values was 0.63 eV off, against 1.03 eV for predicting no change, but among the metal oxides alone it was hardly better than predicting no change. Barriers for electrons failed the same check (1.6 eV off, no better than no change), and oxynitrides, the interface's own dipole and the other properties are unchecked.", "properties": {"barrier for holes": {"bar": "missed, with an error in a change of 0.63 eV, where 0.5 was allowed and predicting no change gives 1.03", "least_change_taken_as_resolved": "0.65 eV"}}, "failed": {"barrier for electrons": "an error in a change of 1.63 eV, against a bar of 0.50 and 1.60 for predicting no change"}}, "known_limit": "Against 12 measured cases on GaN and SiC, ten of this method's conduction edges were within about 0.8 eV, as often high as low. MgO's was about 3 eV too low, and that of an oxide of Al and Ti 1.5 eV too high. So a change in the barrier for electrons between insulators was no better than predicting none.", "caveats": ["By our own rule, a cell is partly crystallised if its cations' strongest Bragg peak is over half a perfect crystal's. Glassy ones have 0.15 to 0.4 of it, and some lie between.", "The hybrid's gaps of these glasses can miss those of real films by about 2 eV either way. Silica's is 9.9 eV against a measured 8.9 (Afanas'ev and Stesmans, 2000), and MgO's barriers on GaN are 2.3 eV for holes and 0.1 for electrons, against a measured 1.2 and 2.8 (Supardan and colleagues, 2019)."], "why_null": "On GaN, this method put the conduction edge about 3 eV too low for MgO, and 1.5 eV too high for an oxide of Al and Ti, so it gives no barrier for electrons for insulators like those.", "against_photoemission": "This very pair wasn't compared. In the check's La₂O₃ on GaN, the barrier for holes is 0.97 eV below one group's measured value. In the check's MgO on GaN, the insulator's conduction edge over the channel's valence edge is 2.91 eV below one group's measured value, and the barrier for holes is 1.12 eV above one group's measured value. Nitrogen moves the valence edge, and this design may miss by another amount.", "quench_ps": 13.8, "partly_crystallised": false, "strongest_bragg_peak_of_the_cations": 0.237, "barriers_ev": {"electrons": null, "holes": -0.215}, "r2scan_gap_at_one_k_point_ev": 1.407, "largest_force_left_ev_angstrom": 0.282, "structure_from_learned_potential": {"lattice_angstrom": [[9.567, 5.524, 0.0], [-9.567, 5.524, 0.0], [0.0, 0.0, 47.63]], "sites_fractional": [["Ga", 0.0139, 0.4864, 0.5897], ["Ga", 0.1502, 0.8264, 0.5951], ["Ga", 0.0034, 0.0112, 0.5916], ["Ga", 0.1594, 0.3444, 0.5895], ["Ga", 0.3377, 0.667, 0.5808], ["Ga", 0.3427, 0.1664, 0.5872], ["Ga", 0.4958, 0.4941, 0.5897], ["Ga", 0.6723, 0.8274, 0.5921], ["Ga", 0.4875, 0.9817, 0.5934], ["Ga", 0.6734, 0.3341, 0.5806], ["Ga", 0.8208, 0.6487, 0.5932], ["Ga", 0.8219, 0.1592, 0.5875], ["N", 0.1664, 0.6676, 0.5768], ["N", 0.3231, 0.9881, 0.5772], ["N", 0.1751, 0.1772, 0.5776], ["N", 0.3333, 0.4973, 0.5741], ["N", 0.5078, 0.8322, 0.575], ["N", 0.5052, 0.3352, 0.5741], ["N", 0.6631, 0.6585, 0.5763], ["N", 0.8324, 0.9973, 0.576], ["N", 0.6512, 0.155, 0.5752], ["N", 0.8478, 0.498, 0.5755], ["N", 0.9891, 0.8301, 0.5792], ["N", 0.9883, 0.3183, 0.5726], ["Ga", 0.1646, 0.6678, 0.5345], ["Ga", 0.3319, 0.9967, 0.5358], ["Ga", 0.1668, 0.1678, 0.5355], ["Ga", 0.3335, 0.4978, 0.5333], ["Ga", 0.504, 0.8359, 0.5341], ["Ga", 0.4991, 0.3339, 0.5332], ["Ga", 0.6667, 0.6663, 0.5355], ["Ga", 0.8337, 0.9992, 0.5351], ["Ga", 0.6646, 0.163, 0.5339], ["Ga", 0.8375, 0.5028, 0.5341], ["Ga", 0.9985, 0.8332, 0.5368], ["Ga", 0.9985, 0.3317, 0.5332], ["N", 0.0, 0.5, 0.5211], ["N", 0.1667, 0.8333, 0.5211], ["N", 0.0, 0.0, 0.5211], ["N", 0.1667, 0.3333, 0.5211], ["N", 0.3333, 0.6667, 0.5211], ["N", 0.3333, 0.1667, 0.5211], ["N", 0.5, 0.5, 0.5211], ["N", 0.6667, 0.8333, 0.5211], ["N", 0.5, 0.0, 0.5211], ["N", 0.6667, 0.3333, 0.5211], ["N", 0.8333, 0.6667, 0.5211], ["N", 0.8333, 0.1667, 0.5211], ["Ga", 0.0, 0.5, 0.48], ["Ga", 0.1667, 0.8333, 0.48], ["Ga", 0.0, 0.0, 0.48], ["Ga", 0.1667, 0.3333, 0.48], ["Ga", 0.3333, 0.6667, 0.48], ["Ga", 0.3333, 0.1667, 0.48], ["Ga", 0.5, 0.5, 0.48], ["Ga", 0.6667, 0.8333, 0.48], ["Ga", 0.5, 0.0, 0.48], ["Ga", 0.6667, 0.3333, 0.48], ["Ga", 0.8333, 0.6667, 0.48], ["Ga", 0.8333, 0.1667, 0.48], ["N", 0.1667, 0.6667, 0.4666], ["N", 0.3333, 1.0, 0.4666], ["N", 0.1667, 0.1667, 0.4666], ["N", 0.3333, 0.5, 0.4666], ["N", 0.5, 0.8333, 0.4666], ["N", 0.5, 0.3333, 0.4666], ["N", 0.6667, 0.6667, 0.4666], ["N", 0.8333, 1.0, 0.4666], ["N", 0.6667, 0.1667, 0.4666], ["N", 0.8333, 0.5, 0.4666], ["N", 0.0, 0.8333, 0.4666], ["N", 1.0, 0.3333, 0.4666], ["Ga", 0.1667, 0.6667, 0.4255], ["Ga", 0.3333, 1.0, 0.4255], ["Ga", 0.1667, 0.1667, 0.4255], ["Ga", 0.3333, 0.5, 0.4255], ["Ga", 0.5, 0.8333, 0.4255], ["Ga", 0.5, 0.3333, 0.4255], ["Ga", 0.6667, 0.6667, 0.4255], ["Ga", 0.8333, 1.0, 0.4255], ["Ga", 0.6667, 0.1667, 0.4255], ["Ga", 0.8333, 0.5, 0.4255], ["Ga", 0.0, 0.8333, 0.4255], ["Ga", 1.0, 0.3333, 0.4255], ["N", 0.0, 0.5, 0.4121], ["N", 0.1667, 0.8333, 0.4121], ["N", 0.0, 0.0, 0.4121], ["N", 0.1667, 0.3333, 0.4121], ["N", 0.3333, 0.6667, 0.4121], ["N", 0.3333, 0.1667, 0.4121], ["N", 0.5, 0.5, 0.4121], ["N", 0.6667, 0.8333, 0.4121], ["N", 0.5, 0.0, 0.4121], ["N", 0.6667, 0.3333, 0.4121], ["N", 0.8333, 0.6667, 0.4121], ["N", 0.8333, 0.1667, 0.4121], ["Ga", 0.0, 0.5, 0.371], ["Ga", 0.1667, 0.8333, 0.371], ["Ga", 0.0, 0.0, 0.371], ["Ga", 0.1667, 0.3333, 0.371], ["Ga", 0.3333, 0.6667, 0.371], ["Ga", 0.3333, 0.1667, 0.371], ["Ga", 0.5, 0.5, 0.371], ["Ga", 0.6667, 0.8333, 0.371], ["Ga", 0.5, 0.0, 0.371], ["Ga", 0.6667, 0.3333, 0.371], ["Ga", 0.8333, 0.6667, 0.371], ["Ga", 0.8333, 0.1667, 0.371], ["N", 0.1667, 0.6667, 0.3575], ["N", 0.3333, 1.0, 0.3575], ["N", 0.1667, 0.1667, 0.3575], ["N", 0.3333, 0.5, 0.3575], ["N", 0.5, 0.8333, 0.3575], ["N", 0.5, 0.3333, 0.3575], ["N", 0.6667, 0.6667, 0.3575], ["N", 0.8333, 1.0, 0.3575], ["N", 0.6667, 0.1667, 0.3575], ["N", 0.8333, 0.5, 0.3575], ["N", 0.0, 0.8333, 0.3575], ["N", 1.0, 0.3333, 0.3575], ["H", 0.3333, 1.0, 0.3361], ["H", 0.1667, 0.1667, 0.3361], ["H", 0.3333, 0.5, 0.3361], ["H", 0.5, 0.8333, 0.3361], ["H", 0.6667, 0.6667, 0.3361], ["H", 0.6667, 0.1667, 0.3361], ["H", 0.8333, 0.5, 0.3361], ["H", 0.0, 0.8333, 0.3361], ["H", 1.0, 0.3333, 0.3361], ["Ga", 0.0027, 0.5011, 0.0024], ["Ga", 0.1679, 0.8331, 0.9981], ["Ga", 0.0027, 0.0009, 0.9996], ["Ga", 0.1687, 0.3329, 0.9995], ["Ga", 0.332, 0.6635, 0.9984], ["Ga", 0.3335, 0.1653, 0.0017], ["Ga", 0.5054, 0.4968, 0.9998], ["Ga", 0.6613, 0.8293, 0.0002], ["Ga", 0.4993, 0.9989, 0.9988], ["Ga", 0.6689, 0.3364, 0.999], ["Ga", 0.8331, 0.6678, 0.9999], ["Ga", 0.8336, 0.1654, 0.0077], ["N", 0.1686, 0.6676, 0.0141], ["N", 0.3345, 0.9983, 0.0135], ["N", 0.1655, 0.1659, 0.0137], ["N", 0.3346, 0.4975, 0.0133], ["N", 0.4995, 0.8345, 0.0133], ["N", 0.503, 0.3292, 0.0145], ["N", 0.669, 0.6687, 0.0141], ["N", 0.8321, 0.997, 0.0131], ["N", 0.6667, 0.1672, 0.0127], ["N", 0.8327, 0.5008, 0.0135], ["N", 0.0005, 0.8342, 0.013], ["N", 0.0017, 0.3312, 0.0141], ["Ga", 0.1684, 0.6683, 0.0545], ["Ga", 0.333, 0.9991, 0.0543], ["Ga", 0.1666, 0.1667, 0.0546], ["Ga", 0.334, 0.5004, 0.054], ["Ga", 0.4993, 0.8331, 0.0542], ["Ga", 0.5004, 0.3332, 0.0548], ["Ga", 0.6669, 0.6665, 0.0546], ["Ga", 0.8332, 0.9972, 0.0552], ["Ga", 0.6641, 0.1667, 0.055], ["Ga", 0.8326, 0.5003, 0.0546], ["Ga", 0.0007, 0.8331, 0.054], ["Ga", 0.0026, 0.3349, 0.0557], ["N", 0.0, 0.5, 0.068], ["N", 0.1667, 0.8333, 0.068], ["N", 0.0, 0.0, 0.068], ["N", 0.1667, 0.3333, 0.068], ["N", 0.3333, 0.6667, 0.068], ["N", 0.3333, 0.1667, 0.068], ["N", 0.5, 0.5, 0.068], ["N", 0.6667, 0.8333, 0.068], ["N", 0.5, 0.0, 0.068], ["N", 0.6667, 0.3333, 0.068], ["N", 0.8333, 0.6667, 0.068], ["N", 0.8333, 0.1667, 0.068], ["Ga", 0.0, 0.5, 0.1091], ["Ga", 0.1667, 0.8333, 0.1091], ["Ga", 0.0, 0.0, 0.1091], ["Ga", 0.1667, 0.3333, 0.1091], ["Ga", 0.3333, 0.6667, 0.1091], ["Ga", 0.3333, 0.1667, 0.1091], ["Ga", 0.5, 0.5, 0.1091], ["Ga", 0.6667, 0.8333, 0.1091], ["Ga", 0.5, 0.0, 0.1091], ["Ga", 0.6667, 0.3333, 0.1091], ["Ga", 0.8333, 0.6667, 0.1091], ["Ga", 0.8333, 0.1667, 0.1091], ["N", 0.1667, 0.6667, 0.1225], ["N", 0.3333, 1.0, 0.1225], ["N", 0.1667, 0.1667, 0.1225], ["N", 0.3333, 0.5, 0.1225], ["N", 0.5, 0.8333, 0.1225], ["N", 0.5, 0.3333, 0.1225], ["N", 0.6667, 0.6667, 0.1225], ["N", 0.8333, 1.0, 0.1225], ["N", 0.6667, 0.1667, 0.1225], ["N", 0.8333, 0.5, 0.1225], ["N", 0.0, 0.8333, 0.1225], ["N", 1.0, 0.3333, 0.1225], ["Ga", 0.1667, 0.6667, 0.1636], ["Ga", 0.3333, 1.0, 0.1636], ["Ga", 0.1667, 0.1667, 0.1636], ["Ga", 0.3333, 0.5, 0.1636], ["Ga", 0.5, 0.8333, 0.1636], ["Ga", 0.5, 0.3333, 0.1636], ["Ga", 0.6667, 0.6667, 0.1636], ["Ga", 0.8333, 1.0, 0.1636], ["Ga", 0.6667, 0.1667, 0.1636], ["Ga", 0.8333, 0.5, 0.1636], ["Ga", 0.0, 0.8333, 0.1636], ["Ga", 1.0, 0.3333, 0.1636], ["N", 0.0, 0.5, 0.177], ["N", 0.1667, 0.8333, 0.177], ["N", 0.0, 0.0, 0.177], ["N", 0.1667, 0.3333, 0.177], ["N", 0.3333, 0.6667, 0.177], ["N", 0.3333, 0.1667, 0.177], ["N", 0.5, 0.5, 0.177], ["N", 0.6667, 0.8333, 0.177], ["N", 0.5, 0.0, 0.177], ["N", 0.6667, 0.3333, 0.177], ["N", 0.8333, 0.6667, 0.177], ["N", 0.8333, 0.1667, 0.177], ["Ga", 0.0, 0.5, 0.2181], ["Ga", 0.1667, 0.8333, 0.2181], ["Ga", 0.0, 0.0, 0.2181], ["Ga", 0.1667, 0.3333, 0.2181], ["Ga", 0.3333, 0.6667, 0.2181], ["Ga", 0.3333, 0.1667, 0.2181], ["Ga", 0.5, 0.5, 0.2181], ["Ga", 0.6667, 0.8333, 0.2181], ["Ga", 0.5, 0.0, 0.2181], ["Ga", 0.6667, 0.3333, 0.2181], ["Ga", 0.8333, 0.6667, 0.2181], ["Ga", 0.8333, 0.1667, 0.2181], ["N", 0.1667, 0.6667, 0.2316], ["N", 0.3333, 1.0, 0.2316], ["N", 0.1667, 0.1667, 0.2316], ["N", 0.3333, 0.5, 0.2316], ["N", 0.5, 0.8333, 0.2316], ["N", 0.5, 0.3333, 0.2316], ["N", 0.6667, 0.6667, 0.2316], ["N", 0.8333, 1.0, 0.2316], ["N", 0.6667, 0.1667, 0.2316], ["N", 0.8333, 0.5, 0.2316], ["N", 0.0, 0.8333, 0.2316], ["N", 1.0, 0.3333, 0.2316], ["H", 0.3333, 1.0, 0.253], ["H", 0.1667, 0.1667, 0.253], ["H", 0.3333, 0.5, 0.253], ["H", 0.5, 0.8333, 0.253], ["H", 0.6667, 0.6667, 0.253], ["H", 0.6667, 0.1667, 0.253], ["H", 0.8333, 0.5, 0.253], ["H", 0.0, 0.8333, 0.253], ["H", 1.0, 0.3333, 0.253], ["O", 0.7877, 0.1718, 0.6252], ["Mg", 0.2143, 0.1072, 0.8699], ["O", 0.0147, 0.4353, 0.7852], ["La", 0.5868, 0.63, 0.6587], ["N", 0.3388, 0.6665, 0.9594], ["N", 0.8494, 0.1889, 0.9241], ["Mg", 0.8776, 0.9268, 0.6507], ["La", 0.8559, 0.7648, 0.8725], ["N", 0.243, 0.5142, 0.7386], ["La", 0.4076, 0.08, 0.7165], ["Mg", 0.1313, 0.8448, 0.8352], ["N", 0.1663, 0.8369, 0.9589], ["La", 0.1705, 0.0009, 0.9296], ["La", 0.41, 0.9392, 0.8006], ["N", 0.5238, 0.4906, 0.9616], ["O", 0.335, 0.5602, 0.8166], ["O", 0.5847, 0.313, 0.7359], ["La", 0.4043, 0.6643, 0.8562], ["Mg", 0.002, 0.6559, 0.9469], ["La", 0.7154, 0.302, 0.7778], ["N", 0.4573, 0.9226, 0.632], ["O", 0.5831, 0.9921, 0.7282], ["Mg", 0.0072, 0.1661, 0.9387], ["La", 0.8477, 0.4352, 0.8732], ["O", 0.3319, 0.1712, 0.963], ["La", 0.1047, 0.3587, 0.819], ["O", 0.9854, 0.1488, 0.7902], ["N", 0.5624, 0.6297, 0.7238], ["O", 0.4038, 0.7768, 0.7697], ["Mg", 0.4955, 0.6394, 0.9477], ["O", 0.2878, 0.0615, 0.6758], ["Mg", 0.142, 0.7087, 0.8822], ["Mg", 0.984, 0.0463, 0.6994], ["La", 0.8052, 0.6658, 0.8041], ["O", 0.3346, 0.317, 0.8615], ["O", 0.6684, 0.0758, 0.8011], ["O", 0.8991, 0.604, 0.7503], ["O", 0.2889, 0.2968, 0.7889], ["O", 0.2674, 0.1269, 0.7436], ["O", 0.8453, 0.2474, 0.7376], ["Mg", 0.3058, 0.4476, 0.7017], ["O", 0.9796, 0.6462, 0.8513], ["O", 0.6799, 0.3318, 0.9589], ["O", 0.988, 0.0052, 0.9603], ["Mg", 0.8956, 0.1333, 0.8848], ["Mg", 0.3416, 0.3433, 0.9476], ["La", 0.1378, 0.6508, 0.7618], ["O", 0.0859, 0.1595, 0.8971], ["Mg", 0.737, 0.1169, 0.7056], ["O", 0.7149, 0.7712, 0.7777], ["Mg", 0.828, 0.8341, 0.946], ["O", 0.1154, 0.2589, 0.6934], ["La", 0.9566, 0.2921, 0.6565], ["N", 0.3981, 0.1614, 0.9059], ["O", 0.1966, 0.5097, 0.8729], ["O", 0.3039, 0.804, 0.8452], ["O", 0.6724, 0.6376, 0.8427], ["O", 0.657, 0.0307, 0.8732], ["O", 0.3667, 0.611, 0.6765], ["O", 0.1358, 0.8989, 0.8822], ["La", 0.126, 0.0433, 0.7833], ["La", 0.0724, 0.2869, 0.7469], ["O", 0.3628, 0.4566, 0.9131], ["O", 0.6773, 0.2968, 0.8339], ["Mg", 0.1348, 0.8723, 0.6833], ["O", 0.3954, 0.1773, 0.625], ["N", 0.6893, 0.828, 0.6313], ["O", 0.8072, 0.8898, 0.9078], ["O", 0.9673, 0.8773, 0.8289], ["La", 0.6533, 0.976, 0.9237], ["Mg", 0.3263, 0.9909, 0.6407], ["Mg", 0.9281, 0.6632, 0.6542], ["O", 0.3015, 0.0619, 0.8369], ["Mg", 0.4753, 0.3709, 0.8945], ["O", 0.4272, 0.3696, 0.6843], ["N", 0.1327, 0.8068, 0.6359], ["O", 0.7277, 0.2557, 0.681], ["Mg", 0.8507, 0.3545, 0.9405], ["N", 0.7592, 0.5554, 0.6287], ["O", 0.4481, 0.4531, 0.6273], ["La", 0.1738, 0.5149, 0.9291], ["O", 0.0285, 0.0768, 0.6292], ["O", 0.6605, 0.8242, 0.9606], ["Mg", 0.4294, 0.2802, 0.7635], ["O", 0.2463, 0.8275, 0.7124], ["O", 0.8401, 0.6718, 0.9595], ["La", 0.2373, 0.665, 0.6456], ["O", 0.4736, 0.159, 0.7857], ["La", 0.7563, 0.9906, 0.7679], ["Mg", 0.2173, 0.3526, 0.8849], ["Mg", 0.7328, 0.149, 0.8384], ["O", 0.6798, 0.4838, 0.8995], ["O", 0.3455, 0.8093, 0.9042], ["Mg", 0.3369, 0.8346, 0.9455], ["O", 0.5958, 0.453, 0.7867], ["La", 0.6215, 0.3473, 0.6501], ["O", 0.0049, 0.5367, 0.6715], ["O", 0.7302, 0.5276, 0.6889], ["Mg", 0.6841, 0.5014, 0.9412], ["O", 0.9393, 0.0012, 0.7393], ["N", 0.9921, 0.5597, 0.9104], ["La", 0.8132, 0.7441, 0.7265], ["O", 0.9967, 0.4891, 0.9645], ["O", 0.8203, 0.046, 0.6781], ["N", 0.1207, 0.4413, 0.6207], ["O", 0.9232, 0.2575, 0.8532], ["O", 0.5051, 0.0124, 0.9589], ["N", 0.9388, 0.8447, 0.6835], ["La", 0.4247, 0.0095, 0.8752], ["Mg", 0.4961, 0.1802, 0.9444], ["La", 0.4261, 0.7571, 0.7171], ["O", 0.1645, 0.8394, 0.7919], ["La", 0.8627, 0.4507, 0.7107], ["O", 0.1591, 0.3194, 0.9601], ["Mg", 0.5663, 0.4515, 0.7134], ["La", 0.2559, 0.2394, 0.6509], ["Mg", 0.6582, 0.9877, 0.6432], ["La", 0.4697, 0.3115, 0.8251], ["La", 0.4544, 0.5834, 0.7727]]}, "structure_after_r2scan": {"lattice_angstrom": [[9.567, 5.524, 0.0], [-9.567, 5.524, 0.0], [0.0, 0.0, 47.63]], "sites_fractional": [["Ga", 0.0162, 0.4903, 0.5898], ["Ga", 0.152, 0.8293, 0.5949], ["Ga", 0.0057, 0.0159, 0.591], ["Ga", 0.1617, 0.3476, 0.5894], ["Ga", 0.3355, 0.6663, 0.5814], ["Ga", 0.3447, 0.1708, 0.5876], ["Ga", 0.4961, 0.4972, 0.5897], ["Ga", 0.6719, 0.8285, 0.5909], ["Ga", 0.4894, 0.9854, 0.5931], ["Ga", 0.6741, 0.3375, 0.5817], ["Ga", 0.8212, 0.6488, 0.5929], ["Ga", 0.8219, 0.1616, 0.5871], ["N", 0.1671, 0.6708, 0.5763], ["N", 0.3245, 0.9923, 0.5771], ["N", 0.177, 0.18, 0.5771], ["N", 0.3341, 0.4991, 0.5736], ["N", 0.5058, 0.8322, 0.575], ["N", 0.5066, 0.339, 0.5741], ["N", 0.6643, 0.6594, 0.5759], ["N", 0.8336, 0.0002, 0.5756], ["N", 0.6523, 0.1586, 0.5749], ["N", 0.8489, 0.4997, 0.5753], ["N", 0.9899, 0.8328, 0.5792], ["N", 0.9896, 0.3207, 0.5727], ["Ga", 0.1648, 0.6683, 0.5346], ["Ga", 0.3318, 0.9973, 0.536], ["Ga", 0.1674, 0.1684, 0.5355], ["Ga", 0.3337, 0.4983, 0.5333], ["Ga", 0.5034, 0.8357, 0.5343], ["Ga", 0.4995, 0.3344, 0.5335], ["Ga", 0.6668, 0.6661, 0.5354], ["Ga", 0.8338, 0.9997, 0.535], ["Ga", 0.6643, 0.1638, 0.5341], ["Ga", 0.8376, 0.5028, 0.5343], ["Ga", 0.9983, 0.8333, 0.5369], ["Ga", 0.9986, 0.3319, 0.5334], ["N", 0.0, 0.5, 0.5211], ["N", 0.1667, 0.8333, 0.5211], ["N", 0.0, 0.0, 0.5211], ["N", 0.1667, 0.3333, 0.5211], ["N", 0.3333, 0.6667, 0.5211], ["N", 0.3333, 0.1667, 0.5211], ["N", 0.5, 0.5, 0.5211], ["N", 0.6667, 0.8333, 0.5211], ["N", 0.5, 0.0, 0.5211], ["N", 0.6667, 0.3333, 0.5211], ["N", 0.8333, 0.6667, 0.5211], ["N", 0.8333, 0.1667, 0.5211], ["Ga", 0.0, 0.5, 0.48], ["Ga", 0.1667, 0.8333, 0.48], ["Ga", 0.0, 0.0, 0.48], ["Ga", 0.1667, 0.3333, 0.48], ["Ga", 0.3333, 0.6667, 0.48], ["Ga", 0.3333, 0.1667, 0.48], ["Ga", 0.5, 0.5, 0.48], ["Ga", 0.6667, 0.8333, 0.48], ["Ga", 0.5, 0.0, 0.48], ["Ga", 0.6667, 0.3333, 0.48], ["Ga", 0.8333, 0.6667, 0.48], ["Ga", 0.8333, 0.1667, 0.48], ["N", 0.1667, 0.6667, 0.4666], ["N", 0.3333, 1.0, 0.4666], ["N", 0.1667, 0.1667, 0.4666], ["N", 0.3333, 0.5, 0.4666], ["N", 0.5, 0.8333, 0.4666], ["N", 0.5, 0.3333, 0.4666], ["N", 0.6667, 0.6667, 0.4666], ["N", 0.8333, 1.0, 0.4666], ["N", 0.6667, 0.1667, 0.4666], ["N", 0.8333, 0.5, 0.4666], ["N", 0.0, 0.8333, 0.4666], ["N", 1.0, 0.3333, 0.4666], ["Ga", 0.1667, 0.6667, 0.4255], ["Ga", 0.3333, 1.0, 0.4255], ["Ga", 0.1667, 0.1667, 0.4255], ["Ga", 0.3333, 0.5, 0.4255], ["Ga", 0.5, 0.8333, 0.4255], ["Ga", 0.5, 0.3333, 0.4255], ["Ga", 0.6667, 0.6667, 0.4255], ["Ga", 0.8333, 1.0, 0.4255], ["Ga", 0.6667, 0.1667, 0.4255], ["Ga", 0.8333, 0.5, 0.4255], ["Ga", 0.0, 0.8333, 0.4255], ["Ga", 1.0, 0.3333, 0.4255], ["N", 0.0, 0.5, 0.4121], ["N", 0.1667, 0.8333, 0.4121], ["N", 0.0, 0.0, 0.4121], ["N", 0.1667, 0.3333, 0.4121], ["N", 0.3333, 0.6667, 0.4121], ["N", 0.3333, 0.1667, 0.4121], ["N", 0.5, 0.5, 0.4121], ["N", 0.6667, 0.8333, 0.4121], ["N", 0.5, 0.0, 0.4121], ["N", 0.6667, 0.3333, 0.4121], ["N", 0.8333, 0.6667, 0.4121], ["N", 0.8333, 0.1667, 0.4121], ["Ga", 0.0, 0.5, 0.371], ["Ga", 0.1667, 0.8333, 0.371], ["Ga", 0.0, 0.0, 0.371], ["Ga", 0.1667, 0.3333, 0.371], ["Ga", 0.3333, 0.6667, 0.371], ["Ga", 0.3333, 0.1667, 0.371], ["Ga", 0.5, 0.5, 0.371], ["Ga", 0.6667, 0.8333, 0.371], ["Ga", 0.5, 0.0, 0.371], ["Ga", 0.6667, 0.3333, 0.371], ["Ga", 0.8333, 0.6667, 0.371], ["Ga", 0.8333, 0.1667, 0.371], ["N", 0.1667, 0.6667, 0.3575], ["N", 0.3333, 1.0, 0.3575], ["N", 0.1667, 0.1667, 0.3575], ["N", 0.3333, 0.5, 0.3575], ["N", 0.5, 0.8333, 0.3575], ["N", 0.5, 0.3333, 0.3575], ["N", 0.6667, 0.6667, 0.3575], ["N", 0.8333, 1.0, 0.3575], ["N", 0.6667, 0.1667, 0.3575], ["N", 0.8333, 0.5, 0.3575], ["N", 0.0, 0.8333, 0.3575], ["N", 1.0, 0.3333, 0.3575], ["H", 0.3333, 1.0, 0.3361], ["H", 0.1667, 0.1667, 0.3361], ["H", 0.3333, 0.5, 0.3361], ["H", 0.5, 0.8333, 0.3361], ["H", 0.6667, 0.6667, 0.3361], ["H", 0.6667, 0.1667, 0.3361], ["H", 0.8333, 0.5, 0.3361], ["H", 0.0, 0.8333, 0.3361], ["H", 1.0, 0.3333, 0.3361], ["Ga", 0.0001, 0.502, 0.0022], ["Ga", 0.1651, 0.8336, 0.9977], ["Ga", 0.0011, 0.0028, 0.9998], ["Ga", 0.1678, 0.3359, 0.0001], ["Ga", 0.3313, 0.6664, 0.9989], ["Ga", 0.3314, 0.1666, 0.0016], ["Ga", 0.5014, 0.4975, 0.9994], ["Ga", 0.6588, 0.8301, 0.9991], ["Ga", 0.4983, 0.0018, 0.9981], ["Ga", 0.6681, 0.3391, 0.9984], ["Ga", 0.8312, 0.6711, 0.0003], ["Ga", 0.8323, 0.167, 0.0071], ["N", 0.1662, 0.6683, 0.0141], ["N", 0.333, 0.9993, 0.0132], ["N", 0.1641, 0.1679, 0.0139], ["N", 0.3331, 0.4999, 0.0137], ["N", 0.4997, 0.8382, 0.0131], ["N", 0.5018, 0.3306, 0.0142], ["N", 0.666, 0.6701, 0.0138], ["N", 0.8297, 0.9978, 0.0129], ["N", 0.6656, 0.1696, 0.0123], ["N", 0.8311, 0.5031, 0.0134], ["N", 0.9993, 0.8364, 0.0132], ["N", 1.0, 0.3332, 0.0143], ["Ga", 0.168, 0.6683, 0.0543], ["Ga", 0.3329, 0.9991, 0.054], ["Ga", 0.1665, 0.167, 0.0546], ["Ga", 0.3339, 0.5006, 0.0541], ["Ga", 0.4996, 0.8338, 0.0539], ["Ga", 0.5004, 0.3335, 0.0545], ["Ga", 0.6664, 0.6668, 0.0544], ["Ga", 0.8327, 0.9972, 0.0549], ["Ga", 0.6637, 0.1669, 0.0547], ["Ga", 0.8323, 0.5006, 0.0544], ["Ga", 0.0006, 0.8334, 0.0541], ["Ga", 0.0023, 0.335, 0.0556], ["N", 0.0, 0.5, 0.068], ["N", 0.1667, 0.8333, 0.068], ["N", 0.0, 0.0, 0.068], ["N", 0.1667, 0.3333, 0.068], ["N", 0.3333, 0.6667, 0.068], ["N", 0.3333, 0.1667, 0.068], ["N", 0.5, 0.5, 0.068], ["N", 0.6667, 0.8333, 0.068], ["N", 0.5, 0.0, 0.068], ["N", 0.6667, 0.3333, 0.068], ["N", 0.8333, 0.6667, 0.068], ["N", 0.8333, 0.1667, 0.068], ["Ga", 0.0, 0.5, 0.1091], ["Ga", 0.1667, 0.8333, 0.1091], ["Ga", 0.0, 0.0, 0.1091], ["Ga", 0.1667, 0.3333, 0.1091], ["Ga", 0.3333, 0.6667, 0.1091], ["Ga", 0.3333, 0.1667, 0.1091], ["Ga", 0.5, 0.5, 0.1091], ["Ga", 0.6667, 0.8333, 0.1091], ["Ga", 0.5, 0.0, 0.1091], ["Ga", 0.6667, 0.3333, 0.1091], ["Ga", 0.8333, 0.6667, 0.1091], ["Ga", 0.8333, 0.1667, 0.1091], ["N", 0.1667, 0.6667, 0.1225], ["N", 0.3333, 1.0, 0.1225], ["N", 0.1667, 0.1667, 0.1225], ["N", 0.3333, 0.5, 0.1225], ["N", 0.5, 0.8333, 0.1225], ["N", 0.5, 0.3333, 0.1225], ["N", 0.6667, 0.6667, 0.1225], ["N", 0.8333, 1.0, 0.1225], ["N", 0.6667, 0.1667, 0.1225], ["N", 0.8333, 0.5, 0.1225], ["N", 0.0, 0.8333, 0.1225], ["N", 1.0, 0.3333, 0.1225], ["Ga", 0.1667, 0.6667, 0.1636], ["Ga", 0.3333, 1.0, 0.1636], ["Ga", 0.1667, 0.1667, 0.1636], ["Ga", 0.3333, 0.5, 0.1636], ["Ga", 0.5, 0.8333, 0.1636], ["Ga", 0.5, 0.3333, 0.1636], ["Ga", 0.6667, 0.6667, 0.1636], ["Ga", 0.8333, 1.0, 0.1636], ["Ga", 0.6667, 0.1667, 0.1636], ["Ga", 0.8333, 0.5, 0.1636], ["Ga", 0.0, 0.8333, 0.1636], ["Ga", 1.0, 0.3333, 0.1636], ["N", 0.0, 0.5, 0.177], ["N", 0.1667, 0.8333, 0.177], ["N", 0.0, 0.0, 0.177], ["N", 0.1667, 0.3333, 0.177], ["N", 0.3333, 0.6667, 0.177], ["N", 0.3333, 0.1667, 0.177], ["N", 0.5, 0.5, 0.177], ["N", 0.6667, 0.8333, 0.177], ["N", 0.5, 0.0, 0.177], ["N", 0.6667, 0.3333, 0.177], ["N", 0.8333, 0.6667, 0.177], ["N", 0.8333, 0.1667, 0.177], ["Ga", 0.0, 0.5, 0.2181], ["Ga", 0.1667, 0.8333, 0.2181], ["Ga", 0.0, 0.0, 0.2181], ["Ga", 0.1667, 0.3333, 0.2181], ["Ga", 0.3333, 0.6667, 0.2181], ["Ga", 0.3333, 0.1667, 0.2181], ["Ga", 0.5, 0.5, 0.2181], ["Ga", 0.6667, 0.8333, 0.2181], ["Ga", 0.5, 0.0, 0.2181], ["Ga", 0.6667, 0.3333, 0.2181], ["Ga", 0.8333, 0.6667, 0.2181], ["Ga", 0.8333, 0.1667, 0.2181], ["N", 0.1667, 0.6667, 0.2316], ["N", 0.3333, 1.0, 0.2316], ["N", 0.1667, 0.1667, 0.2316], ["N", 0.3333, 0.5, 0.2316], ["N", 0.5, 0.8333, 0.2316], ["N", 0.5, 0.3333, 0.2316], ["N", 0.6667, 0.6667, 0.2316], ["N", 0.8333, 1.0, 0.2316], ["N", 0.6667, 0.1667, 0.2316], ["N", 0.8333, 0.5, 0.2316], ["N", 0.0, 0.8333, 0.2316], ["N", 1.0, 0.3333, 0.2316], ["H", 0.3333, 1.0, 0.253], ["H", 0.1667, 0.1667, 0.253], ["H", 0.3333, 0.5, 0.253], ["H", 0.5, 0.8333, 0.253], ["H", 0.6667, 0.6667, 0.253], ["H", 0.6667, 0.1667, 0.253], ["H", 0.8333, 0.5, 0.253], ["H", 0.0, 0.8333, 0.253], ["H", 1.0, 0.3333, 0.253], ["O", 0.7861, 0.1753, 0.6245], ["Mg", 0.2267, 0.1331, 0.8727], ["O", 0.9789, 0.4271, 0.799], ["La", 0.5978, 0.6382, 0.6584], ["N", 0.3396, 0.6745, 0.9601], ["N", 0.8444, 0.1893, 0.9223], ["Mg", 0.8794, 0.9267, 0.6472], ["La", 0.8262, 0.7243, 0.8743], ["N", 0.2366, 0.5167, 0.7418], ["La", 0.386, 0.0926, 0.718], ["Mg", 0.1352, 0.858, 0.8382], ["N", 0.159, 0.8336, 0.9584], ["La", 0.1642, 0.0041, 0.9297], ["La", 0.4289, 0.9423, 0.8012], ["N", 0.5109, 0.4874, 0.9613], ["O", 0.3006, 0.5921, 0.8143], ["O", 0.585, 0.3064, 0.7365], ["La", 0.3757, 0.6787, 0.858], ["Mg", 0.9894, 0.6552, 0.9472], ["La", 0.7305, 0.2953, 0.7747], ["N", 0.4611, 0.9307, 0.6314], ["O", 0.5517, 0.016, 0.721], ["Mg", 0.002, 0.1737, 0.9404], ["La", 0.9002, 0.4307, 0.8679], ["O", 0.3247, 0.1716, 0.9632], ["La", 0.1239, 0.3508, 0.8189], ["O", 0.026, 0.1593, 0.7876], ["N", 0.5591, 0.6076, 0.7283], ["O", 0.4642, 0.8059, 0.7699], ["Mg", 0.4867, 0.6367, 0.9458], ["O", 0.2854, 0.0732, 0.6746], ["Mg", 0.1343, 0.7292, 0.8858], ["Mg", 0.9515, 0.0304, 0.696], ["La", 0.8481, 0.6666, 0.8028], ["O", 0.3267, 0.3424, 0.8611], ["O", 0.6833, 0.0862, 0.8026], ["O", 0.9188, 0.6013, 0.7533], ["O", 0.3421, 0.345, 0.7956], ["O", 0.263, 0.1736, 0.7469], ["O", 0.8591, 0.2527, 0.7378], ["Mg", 0.3646, 0.4961, 0.7077], ["O", 0.9857, 0.6576, 0.8515], ["O", 0.6771, 0.3389, 0.9582], ["O", 0.9834, 0.0091, 0.9607], ["Mg", 0.9077, 0.1035, 0.8871], ["Mg", 0.3301, 0.3407, 0.9464], ["La", 0.1391, 0.6203, 0.7741], ["O", 0.1006, 0.1738, 0.9021], ["Mg", 0.7357, 0.1255, 0.706], ["O", 0.7387, 0.7617, 0.7772], ["Mg", 0.8257, 0.84, 0.945], ["O", 0.0951, 0.2355, 0.6904], ["La", 0.9591, 0.2911, 0.6551], ["N", 0.397, 0.1866, 0.9058], ["O", 0.1602, 0.5041, 0.8729], ["O", 0.3006, 0.8264, 0.8477], ["O", 0.673, 0.6019, 0.8397], ["O", 0.6219, 0.9821, 0.8714], ["O", 0.3899, 0.639, 0.6794], ["O", 0.1363, 0.9135, 0.8832], ["La", 0.1822, 0.0656, 0.7925], ["La", 0.098, 0.2661, 0.7411], ["O", 0.3531, 0.4761, 0.9136], ["O", 0.6545, 0.2576, 0.8489], ["Mg", 0.1302, 0.8826, 0.6795], ["O", 0.4012, 0.1893, 0.6251], ["N", 0.6897, 0.8277, 0.6298], ["O", 0.8215, 0.9048, 0.9062], ["O", 0.9762, 0.885, 0.8248], ["La", 0.6472, 0.9757, 0.9218], ["Mg", 0.3317, 0.001, 0.6401], ["Mg", 0.9284, 0.6616, 0.6541], ["O", 0.2994, 0.0838, 0.8386], ["Mg", 0.4695, 0.3998, 0.895], ["O", 0.4384, 0.38, 0.6854], ["N", 0.1363, 0.8139, 0.6355], ["O", 0.7608, 0.279, 0.6807], ["Mg", 0.844, 0.3601, 0.9377], ["N", 0.761, 0.5493, 0.6281], ["O", 0.4471, 0.4693, 0.6273], ["La", 0.1702, 0.5279, 0.931], ["O", 0.0303, 0.0861, 0.6282], ["O", 0.6557, 0.8247, 0.9593], ["Mg", 0.4533, 0.3022, 0.7666], ["O", 0.2418, 0.8403, 0.7085], ["O", 0.8343, 0.678, 0.9602], ["La", 0.245, 0.6732, 0.6475], ["O", 0.4503, 0.1414, 0.7852], ["La", 0.7914, 0.9885, 0.7756], ["Mg", 0.2035, 0.3624, 0.886], ["Mg", 0.7308, 0.1293, 0.8422], ["O", 0.6657, 0.5358, 0.9017], ["O", 0.3304, 0.8038, 0.905], ["Mg", 0.335, 0.8408, 0.9458], ["O", 0.6381, 0.4408, 0.7891], ["La", 0.6335, 0.3469, 0.6525], ["O", 0.02, 0.5475, 0.6699], ["O", 0.7499, 0.5331, 0.6909], ["Mg", 0.6775, 0.5101, 0.9421], ["O", 0.8989, 0.9896, 0.7348], ["N", 0.9696, 0.5567, 0.91], ["La", 0.8169, 0.7396, 0.7273], ["O", 0.9872, 0.488, 0.9642], ["O", 0.8008, 0.0409, 0.6758], ["N", 0.1318, 0.4546, 0.6199], ["O", 0.9301, 0.2209, 0.8542], ["O", 0.502, 0.02, 0.958], ["N", 0.9279, 0.8402, 0.6812], ["La", 0.4346, 0.038, 0.8742], ["Mg", 0.4918, 0.1905, 0.9442], ["La", 0.4118, 0.7819, 0.7195], ["O", 0.1798, 0.842, 0.7941], ["La", 0.904, 0.4699, 0.7113], ["O", 0.1548, 0.3266, 0.9608], ["Mg", 0.5823, 0.4473, 0.7139], ["La", 0.2626, 0.2545, 0.6525], ["Mg", 0.6586, 0.9883, 0.6434], ["La", 0.5087, 0.3488, 0.8298], ["La", 0.4797, 0.6002, 0.7752]]}, "definitions": "The barrier for holes is the channel's valence edge less the insulator's, and that for electrons is the insulator's conduction edge less the channel's. By our own rule, the glass's valence edge passes over one filled level for every 20 anions, which in oxides usually puts it 0.2 to 0.7 eV under the highest, and with nitrogen can put it further. Its conduction edge passes over up to as many empty levels that are spread over fewer than ten atoms.", "run_times": ["r²SCAN and HSE06 on the channel's crystal (4 atoms): 11 s on 16 vCPUs (Intel Xeon).", "melt, quench and vibrations of the glass with PET-MAD, 6 runs (107 atoms): 870 to 926 s each on 4 vCPUs (Intel Xeon).", "r²SCAN relaxation of the glass in the DFT code, 6 runs (107 atoms): 137 to 635 s each on 16 vCPUs (AMD EPYC, Intel Xeon).", "levels of the glass in the DFT code, once with HSE06 and twice with dielectric-dependent PBE0, 6 runs (107 atoms): 282 to 725 s each on 16 vCPUs (AMD EPYC, Intel Xeon).", "melt and quench of the insulator on the channel with PET-MAD, 10 runs (287 atoms): 1,239 to 2,143 s each on 16 vCPUs (AMD EPYC).", "r²SCAN relaxation of the stack in the DFT code, 10 runs (377 atoms): 471 to 1,457 s each on 16 vCPUs (AMD EPYC, Intel Xeon)."]}